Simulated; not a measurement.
{"formula": "LaScGeO5", "space_group": "C2/c", "property": "Bader charges", "method": {"name": "r²SCAN, with Bader's analysis of the density", "program": "our DFT code", "known_error": "In our tests on over 100 crystals, our DFT code's and VASP's mean charges of an element differed by 0.01 e in the median, and by about 0.3 e at most, in perchlorates, where our DFT code's match a calculation with all the electrons."}, "notes": ["A Bader charge is not an oxidation state: in a salt it's usually smaller, and in an alloy it also counts how the atoms share the space.", "Our own script averages the atoms' charges, and gives any maximum of the density on a bond between two like atoms of a non-metal or metalloid to those atoms.", "The remaining notes are on the crystal's structure and ground state.", "The gap in r²SCAN is typically 20 to 30% too narrow, by our tests."], "values": {"mean_charges_e": {"La": 2.22, "Sc": 2.13, "Ge": 2.43, "O": -1.35}, "mean_basin_volumes_Å3": {"La": 18.7, "Sc": 8.4, "Ge": 7.9, "O": 14.6}}, "structure": {"cell": {"a": 6.872, "b": 9.302, "c": 7.276, "beta": 111.63}, "sites": [["La", "4e", 0, 0.3281, 0.25], ["Sc", "4a", 0, 0, 0], ["Ge", "4e", 0, 0.6785, 0.25], ["O", "4e", 0, 0.087, 0.25], ["O", "8f", 0.1109, 0.2124, 0.6165], ["O", "8f", 0.1757, 0.4372, 0.9249]], "relaxed_in": "r²SCAN", "starting_structure": "a calculated one from the Alexandria database"}, "ground_state": {"method": "r²SCAN", "program": "our DFT code", "energy_above_hull_meV_per_atom": 9, "magnetic_order": "none"}, "run_times": {"this_property": ["Our DFT code, r²SCAN single point with Bader charges (16 atoms, 175 k-points): 8 s on 16 vCPUs (AMD EPYC)."]}}